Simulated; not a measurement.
{"formula": "Nb3SICl6", "space_group": "P3m1", "property": "band gap", "method": {"name": "HSE06, without phonons or spin–orbit coupling, but for the values that name the coupling", "program": "dft", "known_error": "We have no test on such crystals, and in our tests on other compounds of early transition metals HSE06 was usually wider than the measured gap, mostly an edge of absorption, by 0.4 to 1.0 eV."}, "notes": ["The change that spin–orbit coupling makes to the gap is from HSE06 made self-consistent with it."], "values": {"band_gap_eV": 1.68, "gap_type": "direct", "valence_top_at": "M", "conduction_bottom_at": "M", "least_direct_gap_eV": 1.68, "band_gap_with_spin_orbit_eV": 1.68, "least_direct_gap_with_spin_orbit_eV": 1.68}, "structure": {"cell": {"a": 6.953, "c": 6.197}, "sites": [["Nb", "3d", 0.1359, 0.8641, 0], ["S", "1a", 0, 0, 0.2842], ["I", "1b", "1/3", "2/3", 0.7189], ["Cl", "3d", 0.5, 0.5, 0.2078], ["Cl", "3d", 0.835, 0.165, 0.7494]], "relaxed_in": "r²SCAN+rVV10", "starting_structure": "a calculated one, made by putting other elements into a structure from the Materials Project or the Crystallography Open Database and relaxing it with the learned potential PET-OMat"}, "ground_state": {"method": "r²SCAN+rVV10", "program": "dft", "energy_above_hull_meV_per_atom": 12, "band_gap_eV": 0.99, "band_gap_with_spin_orbit_eV": 0.99, "magnetic_order": "none"}, "run_times": {"this_property": ["HSE06 single point with band energies, 2 runs (11 atoms): 5 s (18 k-points, bands at 1 k-point) and 78 s (80 k-points, bands at 4 k-points) on 16 vCPUs.", "HSE06+SOC single point with band energies (11 atoms, 18 k-points, bands at 1 k-point): 2.2 min on 16 vCPUs (Intel Xeon).", "Together these used 57 vCPU-minutes."]}}